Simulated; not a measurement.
{"formula": "Cu2(OH)3Cl", "space_group": "P2_1/c", "property": "electric field gradients and quadrupole couplings", "method": {"name": "r²SCAN+U (U = 3 eV on Cu)", "program": "dft", "known_error": "In our tests on 74 crystals, none a known magnet or with a U, 83 quadrupole couplings lay typically 10% from the measured ones, but small ones can be far off, and in four salts with nearly degenerate d orbitals Fe's Mössbauer splittings were mostly 1.6 to 3 times too large."}, "notes": ["The gradients are for atoms at rest. Vzz is the tensor's principal value of largest size. A coupling is the size of eQVzz/h, for the isotope's tabulated quadrupole moment Q (Stone, IAEA, INDC(NDS)-0833, 2021). A site's number counts its element's sites in the structure's order.", "The gradients are those of the magnetic state, whose order, uneven filling of the orbitals or slight distortion can give a site a gradient or an asymmetry that the structure's symmetry forbids. Where it makes a site's atoms differ, the largest is given. An NQR line leaves out the hyperfine field of that order, which would split it.", "Our tests had no ²H. Where water or a CH₃, NH₃ or NH₄ group turns, a measured coupling is an average, and can be far smaller.", "The remaining notes are on the crystal's structure and ground state.", "In our tests on ten oxides and oxychlorides of divalent Cu, the gap in r²SCAN with a U missed measured ones by 0.4 eV on average, and was from 1.0 too narrow to 0.4 too wide.", "r²SCAN+U can choose the wrong magnetic order, or give one to a crystal that really has none."], "caution": "The crystal's structure or ground state is in some doubt; see the notes after the results.", "structure": {"cell": {"a": 6.155, "b": 6.852, "c": 10.05, "beta": 117.01}, "sites": [["Cu", "2a", 0, 0, 0], ["Cu", "2b", 0.5, 0, 0], ["Cu", "4e", 0.0098, 0.2338, 0.2521], ["O", "4e", 0.1445, 0.5201, 0.7246], ["O", "4e", 0.2173, 0.6772, 0.4607], ["O", "4e", 0.262, 0.2089, 0.9507], ["H", "4e", 0.3023, 0.1853, 0.5224], ["H", "4e", 0.2649, 0.7099, 0.0278], ["H", "4e", 0.3225, 0.5216, 0.77], ["Cl", "4e", 0.3079, 0.5066, 0.1911]], "relaxed_in": "r²SCAN+U (U = 3 eV on Cu)", "starting_structure": "a measured one from the Crystallography Open Database"}, "values": {"sites": {"Cu1": {"Vzz_1e21_V_per_m2": -19.7, "asymmetry": 0.27, "Vzz_axis": "at 87° to its shortest bond (to O)", "isotope": "63Cu", "quadrupole_coupling_size_MHz": 105, "highest_NQR_line_MHz": 53.1}, "Cu2": {"Vzz_1e21_V_per_m2": -15.3, "asymmetry": 0.16, "Vzz_axis": "at 88° to its shortest bond (to O)", "isotope": "63Cu", "quadrupole_coupling_size_MHz": 81.4, "highest_NQR_line_MHz": 40.9}, "Cu3": {"Vzz_1e21_V_per_m2": -15.4, "asymmetry": 0.12, "Vzz_axis": "at 86° to its shortest bond (to O)", "isotope": "63Cu", "quadrupole_coupling_size_MHz": 82.0, "highest_NQR_line_MHz": 41.1}, "O1": {"Vzz_1e21_V_per_m2": 7.56, "asymmetry": 0.4, "isotope": "17O", "quadrupole_coupling_size_MHz": 4.68, "highest_NQR_line_MHz": 1.36}, "O2": {"Vzz_1e21_V_per_m2": 7.24, "asymmetry": 0.17, "isotope": "17O", "quadrupole_coupling_size_MHz": 4.48, "highest_NQR_line_MHz": 1.34}, "O3": {"Vzz_1e21_V_per_m2": -11.0, "asymmetry": 0.64, "isotope": "17O", "quadrupole_coupling_size_MHz": 6.81, "highest_NQR_line_MHz": 1.91}, "H1": {"Vzz_1e21_V_per_m2": 3.9, "asymmetry": 0.07, "isotope": "2H", "quadrupole_coupling_size_MHz": 0.27, "highest_NQR_line_MHz": 0.207}, "H2": {"Vzz_1e21_V_per_m2": 3.56, "asymmetry": 0.01, "isotope": "2H", "quadrupole_coupling_size_MHz": 0.246, "highest_NQR_line_MHz": 0.185}, "H3": {"Vzz_1e21_V_per_m2": 3.68, "asymmetry": 0.01, "isotope": "2H", "quadrupole_coupling_size_MHz": 0.254, "highest_NQR_line_MHz": 0.192}, "Cl": {"Vzz_1e21_V_per_m2": 2.55, "asymmetry": 0.54, "isotope": "35Cl", "quadrupole_coupling_size_MHz": 5.04, "highest_NQR_line_MHz": 2.64}}}, "ground_state": {"method": "r²SCAN+U", "program": "dft", "energy_above_hull_meV_per_atom": 0, "magnetic_order": "antiferromagnetic", "kind_of_order_is_decided_in_this_method": false}, "notes_on_the_results": {"notes": ["By Löwdin's projections, Cu1's d orbitals hold 9.25 electrons, and dxy + dx²−y² − (dxz + dyz)/2 − dz² is −0.69, with z along the axis of Vzz; Cu2's d orbitals hold 9.25 electrons, and dxy + dx²−y² − (dxz + dyz)/2 − dz² is −0.67, with z along the axis of Vzz; Cu3's d orbitals hold 9.25 electrons, and dxy + dx²−y² − (dxz + dyz)/2 − dz² is −0.67, with z along the axis of Vzz. These counts move charge from anions to cations, so they compare only between sites with like neighbours, and to about 0.03 electron. A positive imbalance makes Vzz more positive, but uneven p orbitals, which aren't counted, often outweigh it.", "The remaining notes are on the crystal's structure and ground state.", "The magnetic order is undecided, since the lowest states are too close to rank with confidence.", "The gap depends on the order: in r²SCAN+U and on the same k-points, another state, with a net moment of 0.5 μB per formula unit, has a gap that is 0.10 eV narrower.", "The electrons with a U may settle in several states, and this is the lowest that a search found in this cell."]}, "run_times": {"this_property": ["r²SCAN+U single point with electric field gradients (36 atoms, 96 k-points, spin-polarised): 1.9 min on 16 vCPUs (Intel Xeon).", "r²SCAN+U single point (36 atoms, 96 k-points, spin-polarised): 3.1 min on 16 vCPUs (Intel Xeon).", "Together these used 79 vCPU-minutes."]}}